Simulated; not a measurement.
{"formula": "ZrPd2Bi", "space_group": "P4/mmm", "property": "relaxed structure and formation energy", "method": {"name": "r²SCAN", "program": "dft", "known_error": "On compounds other than oxides and halides in our tests, it missed measured formation enthalpies by 0.06 eV per atom and volumes by 1.6% on average. Its competing phases and elements may have used any of our builds. Put on one zero, their energies agreed within 0.13 meV per atom in nine of ten, but about one magnetic run in fifty ended in another state."}, "notes": ["A learned potential took the relaxation's first steps, and DFT finished it. No distortion of lower symmetry was looked for, except any that an order of spins or orbitals brings, so the crystal may be unstable against one.", "The values with spin–orbit coupling rest on a further run, with no atom moved. All the others leave it out. In our tests on four compounds of Pb, formation energies lay 0.12 eV per atom below measured enthalpies on average without the coupling, and 0.03 below with it.", "The hull is built from a list of measured and predicted phases of these elements, in the same method. Most of those were relaxed by a learned potential and then loosely by DFT, which in a few left the potential's cell as it was.", "In our tests the cohesive energies of 22 transition metals missed by 0.4 eV per atom on average, and a compound carries its elements' errors in proportion.", "Without spin–orbit coupling, which lowers free atoms of Tl, Pb, Bi and Po, the cohesive energy is too high.", "The states at the Fermi level are averaged over about 0.1 eV.", "The formation energy is relative to ω-Zr (lower in r²SCAN than its usual form), fcc Pd (ferromagnetic in r²SCAN, unlike the real metal; the moments lower that metal by about 10 meV per Pd atom) and rhombohedral Bi.", "Our list of phases has no other structure of this formula, so none was compared."], "structure": {"cell": {"a": 3.576, "c": 6.195}, "sites": [["Zr", "1a", 0, 0, 0], ["Pd", "2h", 0.5, 0.5, 0.2186], ["Bi", "1b", 0, 0, 0.5]], "relaxed_in": "r²SCAN", "before_relaxation": {"source": "a calculated one from the Alexandria database", "space_group": "P4/mmm", "cell": {"a": 3.58, "c": 6.322}, "sites": [["Zr", "1a", 0, 0, 0], ["Pd", "2h", 0.5, 0.5, 0.2175], ["Bi", "1b", 0, 0, 0.5]]}}, "values": {"formation_energy_eV_per_atom": -0.566, "energy_above_hull_meV_per_atom": 104, "cohesive_energy_eV_per_atom": 4.61, "band_gap_eV": 0.0, "states_at_fermi_level_per_eV_per_atom": 0.34, "unenhanced_sommerfeld_coefficient_mJ_per_K2_per_mol_of_atoms": 0.81, "density_g_per_cm3": 10.75, "volume_Å3_per_atom": 19.81, "magnetic_order": "none", "formation_energy_with_spin_orbit_eV_per_atom": -0.537, "band_gap_with_spin_orbit_eV": 0.0, "states_at_fermi_level_with_spin_orbit_per_eV_per_atom": 0.33, "dimensions_of_bonding": 3, "is_polar": false, "nearest_neighbours_Å": {"Pd–Pd": 2.71, "Zr–Pd": 2.87, "Pd–Bi": 3.07}, "neighbours": {"Zr": "8 Pd at 2.87 Å, 2 Bi at 3.10 Å and 4 Zr at 3.58 Å", "Pd": "6 Pd (1 at 2.71, 1 at 3.49 and 4 at 3.58 Å), 4 Zr at 2.87 Å and 4 Bi at 3.07 Å", "Bi": "8 Pd at 3.07 Å, 2 Zr at 3.10 Å and 4 Bi at 3.58 Å"}, "lowest_mixture_of_other_formulas": [{"formula": "Zr3Pd4Bi4", "space_group": "I-42m", "share_of_atoms": 0.55, "formation_energy_eV_per_atom": -0.601, "structure_is_from": "OQMD"}, {"formula": "ZrPd3", "space_group": "P6_3/mmc", "share_of_atoms": 0.4, "formation_energy_eV_per_atom": -0.847, "structure_is_from": "the Materials Project"}, {"formula": "Bi", "share_of_atoms": 0.05}], "energy_above_that_mixture_meV_per_atom": 104}, "notes_on_the_results": {"notes": ["No lower state came from starting with parallel spins."]}, "run_times": {"relaxation_and_ground_state": ["The learned potential PET-MAD, first guess at the structure, which DFT may not use (4 atoms): 11 s on 4 vCPUs (AMD EPYC).", "r²SCAN single point, 4 runs (4 atoms): from 5 s (128 k-points, spin-polarised) to 8 s (384 k-points, spin-polarised, light settings) on 4 vCPUs (AMD EPYC), summing to 25 s.", "r²SCAN relaxation (4 atoms, 486 k-points, 5 steps): 10 s on 4 vCPUs (AMD EPYC).", "r²SCAN relaxation (4 atoms, 2,700 k-points, 5 steps): 11 s on 16 vCPUs (AMD EPYC).", "r²SCAN single point with band energies (4 atoms, 576 k-points, bands at 260 k-points): 11 s on 4 vCPUs (AMD EPYC).", "r²SCAN single point with density of states (4 atoms, 1,728 k-points): 30 s on 4 vCPUs (Intel Xeon).", "r²SCAN+SOC single point with density of states (4 atoms, 1,728 k-points): 15 s on 16 vCPUs (AMD EPYC).", "Together these used 13 vCPU-minutes."]}}